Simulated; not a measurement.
{"formula": "NbB", "space_group": "Cmcm", "property": "sound speeds, the Debye temperature, and rough estimates of the thermal conductivity", "method": {"name": "Christoffel's equation for sound, starting from the crystal as relaxed in vdW-DF-cx", "program": "VASP 6.6.1", "run_in": "vdW-DF-cx", "by_quantity": ["Debye temperature, longitudinal speed of sound, transverse speed of sound: vdW-DF-cx, from the elastic constants"], "in_general": "The elastic constants, from strained cells in the ground state's own method, give the speeds and the Debye temperature. Cahill's model gives the conductivity of a glass, and Slack's formula a rough one for the crystal, with no scattering calculated and the anharmonicity guessed from Poisson's ratio. In our test on 51 measured crystals, with r²SCAN's elastic constants, Slack's was typically off by a factor of 2.6, either way. The ground state's own program gives the stresses. Our own scripts fit the elastic constants to them, and apply the published formulas."}, "structure": {"cell": {"a": 3.289, "b": 8.707, "c": 3.161}, "sites": [["Nb", "4c", 0, 0.1457, 0.25], ["B", "4c", 0, 0.4407, 0.25]], "relaxed_in": "vdW-DF-cx", "starting_structure": "a measured one from the Crystallography Open Database"}, "values": {"longitudinal_sound_speed_of_a_polycrystal_in_km/s": 8.51, "shear_sound_speed_of_a_polycrystal_in_km/s": 5.22, "Debye_mean_of_the_sound_speeds_in_km/s": 5.75, "highest_sound_speed_in_any_direction_in_km/s": 8.89, "lowest_sound_speed_in_any_direction_in_km/s": 4.75, "acoustic_impedance_of_a_polycrystal_in_MRayl": 64.7, "Debye_temperature_from_the_elastic_constants_in_K": 763, "least_lattice_thermal_conductivity_at_300_K_by_Cahill's_model_in_W/(m_K)": 1.5, "lattice_thermal_conductivity_at_300_K_by_Slack's_formula_in_W/(m_K)": null}, "notes_on_the_results": {"notes": ["Sound, from the elastic constants by VASP's vdW-DF-cx: in a polycrystal 8.51 km/s lengthwise and 5.22 in shear, from a bulk modulus of 274 GPa, a shear modulus of 207 GPa and a density of 7.61 g/cm³. Its acoustic impedance is 64.7 MRayl.", "The three waves' speeds in km/s are 8.06, 5.78 and 5.33 along a; 8.51, 5.33 and 5.05 along b; 8.44, 5.78 and 5.05 along c. Over all directions they range from 4.75 to 8.89.", "Debye temperature: 763 K, from a mean speed of 5.75 km/s, which is over the single crystal's directions and weights the slowest waves most.", "Cahill's model gives 1.50 W/(m K) at 300 K for the conductivity that its lattice would have as a glass, which is roughly the least that it could have.", "In vdW-DF-cx it is a metal, whose electrons carry and scatter heat, so Slack's estimate is left out."]}, "run_times": {"this_calculation": ["The learned potential PET-OMat, finite-difference Hessian to precondition DFT's relaxation, 6 runs (4 atoms): 8 s each on 4 vCPUs (AMD EPYC), summing to 48 s.", "VASP, vdW-DF-cx relaxation in a fixed cell for the elastic constants, 6 runs (4 atoms, 11,132 k-points): from 14 min to 35 min (both of those: 3 steps) on 16 vCPUs, summing to 2.5 h.", "Together these used 40 vCPU-hours."]}}